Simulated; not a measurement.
{"formula": "LiEu2Pd4Si3", "space_group": "P-4m2", "property": "electric field gradients and quadrupole couplings", "method": {"name": "r²SCAN", "program": "our DFT code", "known_error": "In our tests on 74 crystals, none a known magnet or with a U, 83 quadrupole couplings lay typically 10% from the measured ones, but small ones can be far off, and in four salts with nearly degenerate d orbitals Fe's Mössbauer splittings were mostly 1.6 to 3 times too large."}, "notes": ["The gradients are for atoms at rest. Vzz is the tensor's principal value of largest size. A coupling is the size of eQVzz/h, for the isotope's tabulated quadrupole moment Q (Stone, IAEA, INDC(NDS)-0833, 2021). A site's number counts its element's sites in the structure's order.", "Spin–orbit coupling is left out, which can move the gradients at and beside Eu. In our tests it moved some heavy elements' by next to nothing, and Bi's in Bi₂Se₃ by over half.", "We haven't compared a gradient at Eu with measurement, so the known error doesn't cover it.", "The gradients are those of the magnetic state, whose order, uneven filling of the orbitals or slight distortion can give a site a gradient or an asymmetry that the structure's symmetry forbids. Where it makes a site's atoms differ, the largest is given. An NQR line leaves out the hyperfine field of that order, which would split it.", "The remaining notes are on the crystal's structure and ground state.", "r²SCAN puts Eu's filled 4f levels too high, which narrows the gap of a compound of divalent Eu or closes it, and its volume can be 5% too small. It also binds trivalent Eu too weakly, by about 0.6 eV for each Eu atom beyond its usual error, in our test against measurement.", "r²SCAN can choose the wrong magnetic order in a metal."], "caution": "Some of these results are doubtful; see the notes after them.", "values": {"sites": {"Li": {"Vzz_1e21_V_per_m2": 0.13, "asymmetry": 0.01, "Vzz_axis": "along c", "isotope": "7Li", "quadrupole_coupling_size_MHz": 0.129, "highest_NQR_line_MHz": 0.065}, "Eu": {"Vzz_1e21_V_per_m2": -4.79, "asymmetry": 0.01, "isotope": "151Eu", "quadrupole_coupling_size_MHz": 105, "highest_NQR_line_MHz": 31.4}, "Pd1": {"Vzz_1e21_V_per_m2": 2.56, "asymmetry": 0.07, "isotope": "105Pd", "quadrupole_coupling_size_MHz": 40.8, "highest_NQR_line_MHz": 12.2}, "Pd2": {"Vzz_1e21_V_per_m2": 2.46, "asymmetry": 0.05, "isotope": "105Pd", "quadrupole_coupling_size_MHz": 39.3, "highest_NQR_line_MHz": 11.8}, "Pd3": {"Vzz_1e21_V_per_m2": 14.4, "asymmetry": 0.31, "isotope": "105Pd", "quadrupole_coupling_size_MHz": 230, "highest_NQR_line_MHz": 67.6}, "Si1": {"Vzz_1e21_V_per_m2": -0.46, "asymmetry": 0.12}, "Si2": {"Vzz_1e21_V_per_m2": -0.38, "asymmetry": 0.8}}}, "structure": {"cell": {"a": 4.238, "c": 10.002}, "sites": [["Li", "1a", 0, 0, 0], ["Eu", "2g", 0, 0.5, 0.2473], ["Pd", "1c", 0.5, 0.5, 0.5], ["Pd", "1d", 0, 0, 0.5], ["Pd", "2g", 0, 0.5, 0.8697], ["Si", "1b", 0.5, 0.5, 0], ["Si", "2g", 0, 0.5, 0.6266]], "relaxed_in": "r²SCAN", "starting_structure": "a guess, made by putting other elements into another crystal's structure, and relaxing or resizing it with learned potentials"}, "ground_state": {"method": "r²SCAN", "program": "our DFT code", "energy_above_hull_meV_per_atom": 0, "magnetic_order": "antiferromagnetic"}, "notes_on_the_results": {"notes": ["The gradient at Pd1, Pd2 and Pd3 is what is left of large parts that cancel. In our repeats of gradients over 0.3 × 10²¹ V/m² that passed our other checks, our DFT code's and VASP's sizes differed by over a quarter at 3 of 36 sites of Pd and 12 of 55 of Pt.", "At Eu, Pd1, Pd2, Pd3, Si1 and Si2, a coarser mesh of k-points may change the gradient by up to a quarter, or by 0.04 × 10²¹ V/m² where it is small."]}, "run_times": {"this_property": ["Our DFT code, r²SCAN single point with electric field gradients, 2 runs (20 atoms, spin-polarised): 2.9 min (294 k-points) and 3.2 min (512 k-points) on 16 vCPUs (Intel Xeon)."]}}